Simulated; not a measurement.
{"formula": "TiSn2V3(PO4)6", "space_group": "P1", "property": "effective masses", "method": {"name": "r²SCAN+U without spin–orbit coupling or phonons, as the bare bands' conductivity masses, averaged over each edge's carriers at 300 K", "program": "The DFT code and BoltzTraP2 26.3.1"}, "notes": ["A carrier's mass is the harmonic mean over directions.", "The distance to the next band is the least at one k-point, among the states within 0.1 eV of the edge.", "A density-of-states mass is that of one band with both spins which would hold as many carriers.", "The moments are held in their order, which a real crystal may have lost at 300 K. Another order, even of nearly the same energy, can halve or double a heavy mass.", "Values are capped at 50 mₑ. A heavier mass is only rough, and the interpolation's noise can make it far too light.", "These masses can depend strongly on the U, and with the same U two codes differed by a quarter in one of our tests. Real carriers in such a crystal may hop as small polarons, which are left out.", "Coordinates of k are in the reciprocal axes of the conventional cell.", "The remaining notes are on the crystal's structure and ground state.", "In our tests on oxides, the gap in r²SCAN with a U missed measured ones by 0.5 eV on average, and was about as often too wide as too narrow.", "r²SCAN+U can choose the wrong magnetic order, or give one to a crystal that really has none.", "With a U, an order of the d orbitals can distort a crystal far more than it really does."], "caution": "Some of these results are doubtful; see the notes after them.", "structure": {"cell": {"a": 8.348, "b": 8.365, "c": 9.163, "alpha": 62.86, "beta": 63.15, "gamma": 60.1}, "sites": [["Ti", "1a", 0, 0, 0], ["Sn", "1a", 0.3193, 0.3306, 0.0191], ["Sn", "1a", 0.8261, 0.8325, 0.5094], ["V", "1a", 0.1976, 0.1996, 0.4108], ["V", "1a", 0.5018, 0.5005, 0.4988], ["V", "1a", 0.7006, 0.7039, 0.903], ["P", "1a", 0.1046, 0.8174, 0.6929], ["P", "1a", 0.321, 0.6034, 0.1952], ["P", "1a", 0.3877, 0.11, 0.6897], ["P", "1a", 0.6026, 0.8877, 0.1908], ["P", "1a", 0.8166, 0.3907, 0.6905], ["P", "1a", 0.8809, 0.3215, 0.1951], ["O", "1a", 0.0009, 0.3804, 0.5429], ["O", "1a", 0.0646, 0.2794, 0.2341], ["O", "1a", 0.0765, 0.836, 0.8625], ["O", "1a", 0.0804, 0.0076, 0.549], ["O", "1a", 0.1494, 0.7872, 0.1527], ["O", "1a", 0.2224, 0.0769, 0.8509], ["O", "1a", 0.2777, 0.4265, 0.2284], ["O", "1a", 0.2998, 0.6618, 0.6446], ["O", "1a", 0.3419, 0.5899, 0.3592], ["O", "1a", 0.3775, 0.099, 0.5319], ["O", "1a", 0.3922, 0.3039, 0.6554], ["O", "1a", 0.4208, 0.0697, 0.2252], ["O", "1a", 0.5009, 0.5951, 0.0443], ["O", "1a", 0.5816, 0.9442, 0.7173], ["O", "1a", 0.5967, 0.7119, 0.3468], ["O", "1a", 0.6013, 0.8777, 0.0288], ["O", "1a", 0.6578, 0.4063, 0.6356], ["O", "1a", 0.7077, 0.3332, 0.355], ["O", "1a", 0.7495, 0.5839, 0.7246], ["O", "1a", 0.7827, 0.9233, 0.1512], ["O", "1a", 0.8375, 0.222, 0.8533], ["O", "1a", 0.8684, 0.5027, 0.0422], ["O", "1a", 0.9219, 0.1523, 0.1427], ["O", "1a", 0.9408, 0.758, 0.7182]], "relaxed_in": "r²SCAN+U (U = 1.4 eV on Ti and 1 eV on V)", "starting_structure": "a calculated one from the Materials Project"}, "values": {"electron_mass_mₑ": 21, "electron_masses_by_direction_mₑ": {"at 12° from a": 13, "at 4° from the normal to the ab plane": 24, "at 18° from the normal to the ac plane": 46}, "electron_density_of_states_mass_mₑ": 6.5, "effective_density_of_conduction_states_at_300_K_per_cm3": 4.1e+20, "conduction_bottom_at": "Γ", "distance_to_the_next_conduction_band_of_its_spin_eV": 0.05, "distance_to_the_conduction_bottom_of_the_other_spin_eV": 0.99, "hole_mass_mₑ": "over 50", "hole_masses_by_direction_mₑ": {"at 16° from [1−10]": "over 50", "at 13° from [11−1]": "over 50", "at 13° from c": "over 50"}, "hole_density_of_states_mass_mₑ": 15, "effective_density_of_valence_states_at_300_K_per_cm3": 1.5e+21, "valence_top_at": "near k = (0.57, 0.33, −0.11)", "distance_to_the_next_valence_band_of_its_spin_eV": 0.01, "distance_to_the_valence_top_of_the_other_spin_eV": 1.39}, "ground_state": {"method": "r²SCAN+U", "program": "dft", "energy_above_hull_meV_per_atom": 30, "magnetic_order": "ferromagnetic"}, "notes_on_the_results": {"notes": ["Holes, whose edge lies at a point near k = (0.57, 0.33, −0.11): 59 mₑ at 16° from [1−10], 84 at 13° from [11−1] and 88 at 13° from c, with a harmonic mean of 74. Their density-of-states mass, that of one band with both spins which would hold as many carriers as all their valleys do, is 15.4 mₑ. At the edge's own wavevector, the next band of its spin lies 0.08 eV lower. Among the states within 0.1 eV of the edge, that vertical distance falls to about 0.01 eV. The other spin's edge lies about 1.39 eV lower.", "HSE06 puts the valence top near k = (0.33, 0.01, 0.26), so the holes' masses may differ from these.", "The gap of these bands, 0.59 eV, is well under HSE06's, 1.86, but HSE06 can overstate the gaps of such compounds, so either may be the nearer.", "The real crystal may be a metal, without these band edges.", "A check of the slopes at some points suggests that the interpolation makes the holes about 9% too heavy.", "The remaining notes are on the crystal's structure and ground state.", "The crystal's relaxation began in space group R3 with 36 atoms in the primitive cell, and didn't keep that symmetry."], "on_the_method": {"known_error": "We have no test on magnets or on bands as narrow as its electrons' and holes', whose masses depend strongly on the functional and the U, and whose real carriers often hop as small polarons."}}, "run_times": {"this_property": ["r²SCAN+U single point with band energies, 5 runs (36 atoms, 80 k-points, spin-polarised): from 79 s (bands at 1 k-point) to 4.6 min (bands at 320 k-points) on 16 vCPUs (AMD EPYC), summing to 15 min.", "BoltzTraP2, band interpolation and Boltzmann transport (36 atoms, 6 bands, 95 irreducible k-points): 4 s on 4 vCPUs (AMD EPYC).", "Together these used 4.1 vCPU-hours."]}}